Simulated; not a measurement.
{"formula": "Gd2Re3B6", "space_group": "C2/c", "property": "surface energy and work function", "of": {"face": "(1 1 0)", "termination": "GdB, with ReB at 0.17 Å beneath it as cut"}, "method": {"name": "r²SCAN on a slab", "program": "dft", "known_error": "In our r²SCAN tests on four faces of Fe and Ni, work functions were 0.25 to 1.0 eV too low, and Fe's mean surface energy matched measurement; other magnets' are untested."}, "notes": ["The slab was started in the crystal's magnetic order, and no other was tried at the face.", "The surface stress is rough: in our test on one face of a metal, it went from 0.8 to 1.9 N/m with the mesh and the thickness.", "The moments are sizes, for each element's outermost atoms, however deep those lie. Each is within a sphere whose radius is about 0.4 of its atom's shortest bond, so a change in that bond at the face changes the value by that alone.", "The cut breaks 21.4 Gd–B (2.72 to 2.94 Å), 17.1 Re–B (2.24 to 2.30 Å), 12.8 Gd–Re (3.16 to 3.38 Å), 10.7 B–B (1.79 to 1.86 Å), 6.4 Gd–Gd (3.11 to 3.32 Å) and 4.3 Re–Re (2.98 Å) bonds per nm², for the two new faces together.", "The slab is bare and stoichiometric. A learned potential (PET-OMat, with Tb for Gd) chose its cut and starting positions, from which r²SCAN relaxed it. A reconstruction may have been missed, and no other thickness was tried.", "The values leave out spin–orbit coupling.", "The remaining notes are on the crystal's structure and ground state.", "r²SCAN can choose the wrong magnetic order in a metal."], "caution": "The crystal's structure or ground state is in some doubt; see the notes after the results.", "structure": {"cell": {"a": 6.779, "b": 10.438, "c": 7.507, "beta": 91.06}, "sites": [["Gd", "8f", 0.229, 0.1728, 0.1761], ["Re", "4e", 0, 0.9131, 0.25], ["Re", "8f", 0.1014, 0.4086, 0.4114], ["B", "8f", 0.1039, 0.0462, 0.4655], ["B", "8f", 0.1271, 0.2138, 0.5207], ["B", "8f", 0.1995, 0.4517, 0.1307]], "relaxed_in": "r²SCAN", "starting_structure": "a calculated one from the Open Quantum Materials Database", "slab": {"atoms": 44, "thickness_A": 11.4, "surface_cell": {"a": 6.22, "b": 7.51, "gamma": 90.6}}}, "values": {"surface_energy_J_per_m2": 2.47, "work_function_eV": 3.83, "tensile_surface_stress_averaged_over_directions_N_per_m": 2.2, "outer_atoms_move_out_from_slab_middle_A": {"B": -0.16, "Gd": 0.0}, "moment_within_spheres_of_topmost_atoms_μB": {"Gd": 6.98}, "their_moment_within_spheres_in_the_crystal_μB": {"Gd": 6.98}}, "ground_state": {"method": "r²SCAN", "program": "dft", "energy_above_hull_meV_per_atom": 0, "magnetic_order": "ferromagnetic", "kind_of_order_is_decided_in_this_method": false}, "notes_on_the_results": {"notes": ["The remaining notes are on the crystal's structure and ground state.", "The magnetic order is undecided, since the lowest states are too close to rank with confidence."]}, "run_times": {"this_property": ["The learned potential PET-OMat, first guess at the structure, which DFT may not use (22 atoms): 8 s on 4 vCPUs (Intel Xeon).", "The learned potential PET-OMat, screening and relaxations of candidate slabs, 4 runs: from 72 s (at most 155 atoms, 2 faces) to 3.4 min (at most 96 atoms, 13 faces) on 16 vCPUs, summing to 8.0 min.", "r²SCAN relaxation in a fixed cell, 5 runs (spin-polarised, cell with vacuum): from 4.3 min (44 atoms, 30 k-points, 7 steps) to 12 min (88 atoms, 24 k-points, 6 steps) on 16 vCPUs, summing to 37 min.", "r²SCAN single point, 10 runs (spin-polarised): from 84 s (44 atoms, 72 k-points, cell with vacuum) to 15 min (88 atoms, 45 k-points, cell with vacuum) on 16 vCPUs, summing to 70 min.", "Together these used 31 vCPU-hours.", "These runs were for 5 cuts of its faces together."]}}